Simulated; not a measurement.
{"formula": "BaSr3S4", "space_group": "Cmmm", "property": "orbital make-up of the electronic states", "method": {"name": "r²SCAN+rVV10, with Löwdin's projections of the states", "program": "our DFT code", "known_error": "In our tests on 61 crystals, our DFT code and VASP agreed within 0.05 eV on a centre and 1 point on a share nine times in ten, but another choice of orbitals often changes a share by 10 to 60% of itself, and typically moves a centre by 0.1 eV, or by 0.3 for an early metal's d and 0.7 for a metal's p."}, "notes": ["Our DFT code projects the states on free atoms' orbitals, made orthogonal by Löwdin's method, and our own script averages over energy, so counts and shares are approximate.", "A shell's centre is the mean energy of the middle 80% of its filled states, over all its element's atoms, and its marks are the means around their 10% and 90% points. Its count includes its share of the bonds, so a formally empty shell has one too.", "Energies are from the valence-band top, and states are counted down to −17 eV. A shell may have gaps between its marks, so its centre is a mean and needn't be a level. Weight in a distant band can pull a mark far out, and the centre too.", "The shares of the highest filled and the lowest empty state are means over any states that are degenerate with them. Those within 0.3 eV can differ, since a flatter band nearby can outweigh that state.", "The rest of the states lies in shells that aren't named, such as most elements' outer s, or in no orbital, as between the atoms. Most metals' empty p shells aren't projected on, so their neighbours' counts and shares take in part of that weight.", "The empty d shells of Ba and Sr are projected on for the shares, and not for the counts.", "The d shells of Ba and Sr are wide enough to take in part of the neighbours' states, so their weight in the filled states can be too high.", "These states are calculated without spin–orbit coupling, which would split Ba 5p.", "The remaining notes are on the crystal's structure and ground state.", "The gap in r²SCAN+rVV10 is typically 20 to 30% too narrow, by our tests."], "values": {"filled_shells": {"Ba 5p": {"electrons_per_atom": 6.0, "centre_eV": -11.38, "lower_mark_eV": -12.0, "upper_mark_eV": -10.0}, "S 3p": {"electrons_per_atom": 5.5, "centre_eV": -1.01, "lower_mark_eV": -1.8, "upper_mark_eV": -0.4}}, "shares_within_0.3_eV_of_the_valence_band_top_percent": {"S 3p": 91, "Sr 4d": 4, "Ba 5d": 2, "the rest": 3}, "shares_within_0.3_eV_of_the_conduction_band_bottom_percent": {"Sr 4d": 64, "Ba 5d": 31, "S 3p": 2, "the rest": 3}, "shares_of_the_highest_filled_state_percent": {"S 3p": 97, "the rest": 3}, "shares_of_the_lowest_empty_state_percent": {"Sr 4d": 65, "Ba 5d": 32, "the rest": 2}}, "structure": {"cell": {"a": 8.655, "b": 12.23, "c": 4.321}, "sites": [["Ba", "2a", 0, 0, 0], ["Sr", "2b", 0.5, 0, 0], ["Sr", "4f", 0.25, 0.25, 0.5], ["S", "4h", 0.2598, 0, 0.5], ["S", "4i", 0, 0.2547, 0]], "relaxed_in": "r²SCAN+rVV10", "starting_structure": "a calculated one from the Alexandria database"}, "ground_state": {"method": "r²SCAN+rVV10", "program": "our DFT code", "energy_above_hull_meV_per_atom": 16, "magnetic_order": "none"}, "notes_on_the_results": {"notes": ["The highest energy at which Ba 5p holds most of the states is −11.18 eV, and the next band begins 0.05 eV above that."]}, "run_times": {"this_property": ["Our DFT code, r²SCAN+rVV10 single point with density of states, 2 runs (8 atoms, 96 k-points, 832-point k-mesh for the density of states): 15 s each on 16 vCPUs (AMD EPYC).", "Of these, the runs added for the analysis of the shells (methods run: r²SCAN+rVV10) used 4.0 vCPU-minutes.", "Of these, the runs added for the analysis of the band edges (methods run: r²SCAN+rVV10) used 4.0 vCPU-minutes.", "A calculation may also rest on runs that weren't added for it."]}}